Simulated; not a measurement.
{"formula": "Mg2SiO4", "space_group": "Pnma", "property": "Raman spectrum", "method": {"name": "harmonic modes at Γ, from force constants, Born charges and Raman tensors by perturbation theory in r²SCAN, with Placzek's formula for a powder's areas at 532 nm and 300 K, off resonance", "program": "Our DFT code, with our own scripts for the modes, their symmetries and their areas", "known_error": "In our tests on 40 insulators, half of 110 measured Raman lines were met within 1.4%, and nine in ten within 7%; the line of largest area was the one that is measured strongest in 8 of 10 crystals (whose spectra we took from memory), and no efficiency was set against a measured one."}, "notes": ["Strongest means of largest area. Widths aren't calculated, and a narrow line may stand taller.", "The remaining notes are on the crystal's structure and ground state.", "The gap in r²SCAN is typically 20 to 30% too narrow, by our tests."], "caution": "The crystal's structure or ground state is in some doubt; see the notes after the results.", "structure": {"cell": {"a": 10.184, "b": 5.974, "c": 4.752}, "sites": [["Mg", "4a", 0, 0, 0], ["Mg", "4c", 0.2232, 0.25, 0.4913], ["Si", "4c", 0.4062, 0.25, 0.9259], ["O", "4c", 0.0535, 0.25, 0.7221], ["O", "4c", 0.4085, 0.25, 0.2659], ["O", "8d", 0.163, 0.5326, 0.2764]], "relaxed_in": "r²SCAN", "starting_structure": "a measured one from the Crystallography Open Database"}, "values": {"lines_allowed_by_symmetry": 36, "strongest_line_cm-1": 825, "strongest_line_percent_of_area": 40, "strongest_line_efficiency_1e-9_per_cm_per_sr": 24, "total_efficiency_1e-9_per_cm_per_sr": 59, "lines": [{"frequency_cm-1": 179, "symmetry": "B3g", "area_percent_of_strongest": "<1", "kinetic_energy_and_motion": "O 45%, Mg 42%"}, {"frequency_cm-1": 187, "symmetry": "Ag", "area_percent_of_strongest": "<1", "kinetic_energy_and_motion": "Mg 46%, O 40%"}, {"frequency_cm-1": 193, "symmetry": "B1g", "area_percent_of_strongest": "<1", "kinetic_energy_and_motion": "O 55%, Mg 26%, Si 19%"}, {"frequency_cm-1": 222, "symmetry": "B2g", "area_percent_of_strongest": "<1", "kinetic_energy_and_motion": "O 44%, Si 33%, Mg 23%; shifts SiO₄ groups"}, {"frequency_cm-1": 229, "symmetry": "Ag", "area_percent_of_strongest": 3, "kinetic_energy_and_motion": "O 46%, Si 37%, Mg 18%; shifts SiO₄ groups"}, {"frequency_cm-1": 247, "symmetry": "B3g", "area_percent_of_strongest": "<1", "kinetic_energy_and_motion": "O 81%; turns SiO₄ groups"}, {"frequency_cm-1": 256, "symmetry": "B2g", "area_percent_of_strongest": "<1", "kinetic_energy_and_motion": "Mg 43%, O 39%, Si 18%"}, {"frequency_cm-1": 290, "symmetry": "B1g", "area_percent_of_strongest": "<1", "kinetic_energy_and_motion": "O 81%; turns SiO₄ groups"}, {"frequency_cm-1": 309, "symmetry": "Ag", "area_percent_of_strongest": 5, "kinetic_energy_and_motion": "O 44%, Mg 43%"}, {"frequency_cm-1": 318, "symmetry": "B1g", "area_percent_of_strongest": "<1", "kinetic_energy_and_motion": "O 55%, Mg 34%"}, {"frequency_cm-1": 321, "symmetry": "B2g", "area_percent_of_strongest": "<1", "kinetic_energy_and_motion": "O 56%, Mg 27%, Si 18%; shifts SiO₄ groups"}, {"frequency_cm-1": 325, "symmetry": "B3g", "area_percent_of_strongest": "<1", "kinetic_energy_and_motion": "Mg 42%, O 34%, Si 24%; stretches Mg–O"}, {"frequency_cm-1": 331, "symmetry": "Ag", "area_percent_of_strongest": 1, "kinetic_energy_and_motion": "O 60%, Mg 37%; stretches Mg–O"}, {"frequency_cm-1": 345, "symmetry": "Ag", "area_percent_of_strongest": 2, "kinetic_energy_and_motion": "O 54%, Mg 42%; stretches Mg–O"}, {"frequency_cm-1": 358, "symmetry": "B2g", "area_percent_of_strongest": "<1", "kinetic_energy_and_motion": "O 98%; turns SiO₄ groups"}, {"frequency_cm-1": 369, "symmetry": "B3g", "area_percent_of_strongest": "<1", "kinetic_energy_and_motion": "O 100%; turns SiO₄ groups"}, {"frequency_cm-1": 378, "symmetry": "B1g", "area_percent_of_strongest": 1, "kinetic_energy_and_motion": "O 71%, Mg 28%; turns SiO₄ groups"}, {"frequency_cm-1": 386, "symmetry": "B2g", "area_percent_of_strongest": "<1", "kinetic_energy_and_motion": "Mg 71%, O 16%"}, {"frequency_cm-1": 416, "symmetry": "B1g", "area_percent_of_strongest": "<1", "kinetic_energy_and_motion": "O 98%; bends SiO₄ groups"}, {"frequency_cm-1": 426, "symmetry": "Ag", "area_percent_of_strongest": 2, "kinetic_energy_and_motion": "O 85%; bends SiO₄ groups"}, {"frequency_cm-1": 439, "symmetry": "B2g", "area_percent_of_strongest": 2, "kinetic_energy_and_motion": "O 83%, Mg 16%; bends SiO₄ groups"}, {"frequency_cm-1": 444, "symmetry": "B3g", "area_percent_of_strongest": 1, "kinetic_energy_and_motion": "O 96%; bends SiO₄ groups"}, {"frequency_cm-1": 544, "symmetry": "Ag", "area_percent_of_strongest": 2, "kinetic_energy_and_motion": "O 83%, Si 16%; bends SiO₄ groups"}, {"frequency_cm-1": 580, "symmetry": "B2g", "area_percent_of_strongest": 1, "kinetic_energy_and_motion": "O 82%; bends SiO₄ groups"}, {"frequency_cm-1": 585, "symmetry": "B3g", "area_percent_of_strongest": 2, "kinetic_energy_and_motion": "O 88%; bends SiO₄ groups"}, {"frequency_cm-1": 590, "symmetry": "B1g", "area_percent_of_strongest": 3, "kinetic_energy_and_motion": "O 86%; bends SiO₄ groups"}, {"frequency_cm-1": 607, "symmetry": "Ag", "area_percent_of_strongest": 10, "kinetic_energy_and_motion": "O 74%, Si 25%; bends SiO₄ groups"}, {"frequency_cm-1": 630, "symmetry": "B2g", "area_percent_of_strongest": "<1", "kinetic_energy_and_motion": "O 70%, Si 22%; bends SiO₄ groups"}, {"frequency_cm-1": 825, "symmetry": "Ag", "area_percent_of_strongest": 100, "kinetic_energy_and_motion": "O 84%, Si 16%; stretches Si–O"}, {"frequency_cm-1": 838, "symmetry": "B2g", "area_percent_of_strongest": 2, "kinetic_energy_and_motion": "O 84%, Si 16%; stretches Si–O"}, {"frequency_cm-1": 856, "symmetry": "Ag", "area_percent_of_strongest": 73, "kinetic_energy_and_motion": "O 74%, Si 26%; stretches Si–O"}, {"frequency_cm-1": 865, "symmetry": "B2g", "area_percent_of_strongest": 6, "kinetic_energy_and_motion": "O 72%, Si 27%; stretches Si–O"}, {"frequency_cm-1": 884, "symmetry": "B3g", "area_percent_of_strongest": 9, "kinetic_energy_and_motion": "O 56%, Si 44%; stretches Si–O antisymmetrically"}, {"frequency_cm-1": 922, "symmetry": "B1g", "area_percent_of_strongest": 7, "kinetic_energy_and_motion": "O 54%, Si 45%; stretches Si–O antisymmetrically"}, {"frequency_cm-1": 966, "symmetry": "Ag", "area_percent_of_strongest": 17, "kinetic_energy_and_motion": "O 57%, Si 43%; stretches Si–O antisymmetrically"}, {"frequency_cm-1": 977, "symmetry": "B2g", "area_percent_of_strongest": "<1", "kinetic_energy_and_motion": "O 57%, Si 43%; stretches Si–O antisymmetrically"}], "optical_modes_by_where_symmetry_allows_them": {"Raman": "11Ag + 7B1g + 11B2g + 7B3g", "infrared": "13B1u + 9B2u + 13B3u", "neither Raman nor infrared": "10Au"}, "mean_electronic_permittivity": 2.72}, "measured": ["The measured highest infrared-active phonon that isn't an LO mode is 987 cm⁻¹, by infrared reflectivity, on a single crystal (quoted by Méheut et al., arXiv:2609.03486, 2026).", "A measured frequency includes anharmonicity, which a harmonic one leaves out, and a mode that the measurement doesn't see can lie higher."], "ground_state": {"method": "r²SCAN", "program": "our DFT code", "energy_above_hull_meV_per_atom": 0, "magnetic_order": "none"}, "notes_on_the_results": {"notes": ["A separate calculation of its harmonic spectrum, by frozen waves, found no imaginary mode at its own wavevectors.", "The remaining notes are on the crystal's structure and ground state.", "Only estimates put some other structures of this formula higher, so one may still be lower. They rest partly on a stored DFT result in ABINIT's r²SCAN, shifted by a fit to the scale of our DFT code's r²SCAN, and partly on structures that a learned potential relaxed, and DFT didn't."]}, "run_times": {"this_property": ["Our DFT code, r²SCAN DFPT Γ-point phonons, permittivity and Born charges with their ground state (28 atoms, 36 k-points, further k-points of its own for the field's response): 73 s on 16 vCPUs (Intel Xeon).", "Our DFT code, r²SCAN DFPT Raman tensors and χ⁽²⁾ with their ground state (28 atoms, 24 k-points, 60-point k-mesh for the density and further k-points of its own for the field's response): 2.2 min on 16 vCPUs (Intel Xeon).", "Together these used 54 vCPU-minutes."]}}